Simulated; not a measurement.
{"subject": "Diffusion of one Y adatom on Ag(100)", "series": ["Adatoms on Ag(100), in which the adatom changes", "Y adatoms on metals' fcc (100) faces, in which the substrate's metal changes"], "substrate": "The cell has Ag₈₀ and one adatom, in 11.53 × 11.53 Å at 90°, and is 23.7 Å high. It was cut from the fcc crystal (a = 4.077 Å in r²SCAN+rVV10), with close-packed rows along x, and its lowest 32 atoms are held. The clean slab was relaxed in each semilocal method, also from one random shake, which found nothing lower by over 0.02 eV. No other reconstruction was tried, whatever the real face does.", "method": {"r²SCAN+rVV10": "Plane-wave PAW in the DFT code, with a cutoff of 450 eV (the middle of a smooth one), 3 × 3 k-points centred on Γ, Gaussian smearing of 0.15 eV extrapolated to zero, and a dipole correction. Sites and saddles were run without spin, unless a test of each found a lower magnetic state. Each site and saddle is converged to 0.03 eV/Å on DFT's own forces, and each saddle's DFT curvature along its path is negative or nearly zero, unless a doubt says otherwise. Forces had an SCF tolerance of 1e-6 eV an atom, which is looser than the default. Each energy had the default, and the program's search for lower electronic states.", "PBEsol": "Converged in the same way at its own lattice constant (-0.6%), with a cutoff of 420 eV. Its points began at r²SCAN+rVV10's, and it had no search of its own for other sites or paths.", "RPBE": "Converged in the same way at its own lattice constant (+3.3%), with a cutoff of 420 eV. Its points began at r²SCAN+rVV10's, and it had no search of its own for other sites or paths.", "search": "The learned potential PET-MAD-S v1.6.0, corrected to this case's 14 r²SCAN+rVV10 points, proposed the structures. From 4 unlike places it found 1 site and traced 1 path between sites, and 2 exchanges with one surface atom, of which DFT followed the lowest if it came within about 0.6 eV of the hops. Every energy here is DFT's, but which sites a saddle joins, and the stability of each point in other directions, rest on that corrected potential.", "left_out": "The energies have no zero-point or thermal part, and no spin–orbit coupling. The cell is neutral, and the surface has no defects but those named."}, "known_errors": ["Against 87 measured barriers on flat faces, mostly of metals, r²SCAN+rVV10's median error is 26% (0.08 eV), more often too high than too low, which misses our mark of 20%. Between cases that share an adatom or a substrate and differ by over 0.1 eV, it has the right order in 169 of 186 pairs, with a mean error of 47% of the mean difference. The measurements have errors too, and those of different laboratories sometimes differ severalfold. On the 67 that all three have, the median errors are 25% in r²SCAN+rVV10, 26% in PBEsol and 19% in RPBE.", "Against 26 measured adsorption energies of metal atoms, nearly all on metals, r²SCAN+rVV10's median error is 26% (0.53 eV; always guessing the measured median gives 15%), and it binds too strongly in 21. That misses our mark of 10%.", "A harder search from other starts, begun on another potential, was made for 24 random cases of this sort. It changed none of 31 barriers by over 0.03 eV, and 2 more had a value in only one of the searches. Rearranged structures are only met by chance, and it met one over 0.1 eV below the usual search's lowest in 1 of those cases. In one its lowest site was 1.6 eV (20%) higher.", "In 15 random cases on flat metals, two more layers with a finer k-mesh and more vacuum changed barriers by a mean of 0.01 eV (2% of their mean size) and at most 0.03 eV, and adsorption energies by a mean of 0.04 eV (1% or less of their mean size) and at most 0.14 eV. In 1 case the larger cell gave no barrier. In one more the two cells' lowest sites were unlike structures, 2.8 eV apart.", "In 11 random cases on flat metals, a wider cell changed barriers by a mean of 0.01 eV (3% of their mean size) and at most 0.07 eV, and adsorption energies by a mean of 0.04 eV (1% of their mean size) and at most 0.11 eV. In one more the two cells' lowest sites were unlike structures, 1.1 eV apart."], "meanings": "An adsorption energy is from the clean slab and the free atom, and is negative where the atom binds. A barrier for hopping is the highest saddle on the lowest route that was found from the adatom's lowest site to a copy of it, less that site's energy. A structure counts as rearranged, and not as a site, if an atom of the slab has left its place, or if the adatom lies over 2 Å below where it would touch the slab from above (by covalent radii). In an exchange the adatom takes a surface atom's place, and that atom becomes the adatom. Its barrier also counts from the lowest site.", "energies_eV": {"barrier for hopping, in the easiest direction": {"r²SCAN+rVV10": 0.424, "PBEsol": 0.476, "RPBE": 0.373}, "barrier for exchange with a surface atom": {"r²SCAN+rVV10": 0.455, "PBEsol": 0.519, "RPBE": 0.257}, "adsorption energy": {"r²SCAN+rVV10": -3.433, "PBEsol": -3.887, "RPBE": -2.76}, "energy after an exchange, from the adatom's lowest site": {"r²SCAN+rVV10": -1.023}}, "agreement_between_methods": ["The barrier for hopping spans 0.103 eV among these 3 methods, or 24% of their mean size.", "The adsorption energy spans 1.127 eV among these 3 methods, or 34% of their mean size.", "Of the easiest hop and exchange, the easiest hop is lower in r²SCAN+rVV10 and PBEsol, while exchange is lower in RPBE.", "They agree on the sign of each energy that more than one of them gives."], "rates_per_second": {"about": "At 25, 100, 250 and 400 °C, for crossing one copy of that saddle from the site that its barrier counts from, by transition-state theory with no tunnelling or recrossing. Every method takes r²SCAN+rVV10's prefactors, which treat the adatom alone, on a held slab, as a quantum harmonic oscillator. The prefactors haven't been checked against measurements, and an error of 0.1 eV in a barrier changes a rate 49-fold at 25 °C and 5.6-fold at 400 °C.", "hopping, in the easiest direction": {"prefactor": "1.9e12, 1.9e12, 1.9e12, 1.9e12 (from vibrations of 2.5, 2.5 and 3.9 THz at the site, and 3.0 and 4.2 THz across the saddle)", "r²SCAN+rVV10": "1.3e5, 3.6e6, 1.6e8, 1.3e9", "PBEsol": "1.7e4, 7.2e5, 5.0e7, 5.3e8", "RPBE": "9.6e5, 1.8e7, 4.9e8, 3.1e9", "fastest_over_slowest": "55, 25, 9.8, 5.9"}, "exchange with a surface atom": {"prefactor": "1.9e12, 1.9e12, 1.9e12, 1.9e12 (assumed to be that for hopping in the easiest direction, so these rates may be tenfold off or more)", "r²SCAN+rVV10": "3.9e4, 1.4e6, 8.0e7, 7.6e8", "PBEsol": "3.3e3, 1.9e5, 1.9e7, 2.5e8", "RPBE": "8.8e7, 6.5e8, 6.5e9, 2.3e10", "fastest_over_slowest": "2.7e4, 3.5e3, 3.3e2, 92"}}, "routes_in_r²SCAN+rVV10": {"barrier for hopping, in the easiest direction": "Routes of this height span the whole plane. On the corrected potential one of them has 1 move, of 2.9 Å, and advances by (-2.9, 0.0) Å.", "barrier for exchange with a surface atom": "On the corrected potential the Ag atom that is pushed out ends 4.4 Å from where the adatom was."}, "sites_and_saddles_in_r²SCAN+rVV10": {"lowest site": {"place": "a fourfold hollow", "nearest_neighbours_A": "4 Ag at 2.85", "height_over_the_clean_slab's_outermost_atom_A": 1.91, "most_displaced_atom_of_the_slab": "Ag, by 0.07 Å", "adatom's_Bader_charge_e": 1.42, "adatom's_Hirshfeld_moment_muB": 0.0, "change_in_the_work_function_eV": -0.88, "atoms_around_the_adatom_A": "Y 0.00 0.00 0.00; Ag -1.49 -1.49 -1.92; Ag 1.50 -1.49 -1.91; Ag -1.49 1.50 -1.91; Ag 1.49 1.50 -1.91; Ag 0.00 0.00 -3.91"}, "saddle of the hop": {"energy_over_the_lowest_site_eV": 0.424, "place": "a bridge", "nearest_neighbours_A": "2 Ag at 2.68", "height_over_the_clean_slab's_outermost_atom_A": 1.93, "most_displaced_atom_of_the_slab": "Ag, by 0.28 Å", "adatom's_Bader_charge_e": 1.37, "adatom's_Hirshfeld_moment_muB": 0.0, "change_in_the_work_function_eV": -0.83, "adatom's_rough_share_of_the_motion_along_the_path": 0.94, "atoms_around_the_adatom_A": "Y 0.00 0.00 0.00; Ag 0.00 -1.64 -2.12; Ag 0.00 1.67 -2.10; Ag -2.79 -1.40 -1.83; Ag 2.80 -1.40 -1.83; Ag -2.79 1.45 -1.83; Ag 2.80 1.45 -1.83"}, "saddle of the exchange": {"energy_over_the_lowest_site_eV": 0.455, "nearest_neighbours_A": "1 Ag at 2.77, 2 Ag at 2.78, 1 Ag at 2.99", "height_over_the_clean_slab's_outermost_atom_A": 1.54, "most_displaced_atom_of_the_slab": "Ag, by 1.42 Å, with its neighbours 2 Ag at 2.61, 1 Y at 2.77, 1 Ag at 2.87 Å", "adatom's_Bader_charge_e": 1.56, "adatom's_Hirshfeld_moment_muB": 0.0, "change_in_the_work_function_eV": -0.67, "adatom's_rough_share_of_the_motion_along_the_path": 0.17, "atoms_around_the_adatom_A": "Y 0.00 0.00 0.00; Ag -1.88 -1.89 -0.75; Ag -1.15 1.95 -1.62; Ag 1.95 -1.16 -1.62; Ag 1.82 1.82 -1.53; Ag 0.33 0.32 -3.45"}, "end of the exchange": {"energy_over_the_lowest_site_eV": -1.023, "nearest_neighbours_A": "1 Ag at 2.93, 2 Ag at 2.97, 2 Ag at 3.04, 1 Ag at 3.05, 2 Ag at 3.07, 1 Ag at 3.17", "height_over_the_clean_slab's_outermost_atom_A": 0.35, "most_displaced_atom_of_the_slab": "Ag, by 3.05 Å, with its neighbours 1 Ag at 2.73, 2 Ag at 2.81, 1 Y at 2.93 Å", "place": "in the place of the atom that it pushed out", "adatom's_Bader_charge_e": 1.72, "adatom's_Hirshfeld_moment_muB": 0.0, "change_in_the_work_function_eV": -0.17, "atoms_around_the_adatom_A": "Y 0.00 0.00 0.00; Ag -1.72 -1.72 1.64; Ag 2.94 -0.08 -0.38; Ag -0.09 2.94 -0.38; Ag -0.12 -3.02 -0.27; Ag -3.02 -0.12 -0.27; Ag 1.36 1.36 -2.36; Ag 1.33 -1.51 -2.32; Ag -1.51 1.33 -2.32; Ag -1.51 -1.51 -2.34; Ag 2.76 2.76 -0.34; Ag -2.93 2.75 -0.33; Ag 2.75 -2.93 -0.33"}}, "clean_surface": {"work_function_eV": {"r²SCAN+rVV10": 4.29, "PBEsol": 4.39, "RPBE": 4.06}, "top_layer's_d_band_centre_from_the_Fermi_level_eV": {"r²SCAN+rVV10": {"Ag": -4.38}}}, "free_atom": {"moment_muB": {"r²SCAN+rVV10": 1.0, "PBEsol": 1.0, "RPBE": 1.0}}, "run_times": ["r²SCAN+rVV10 relaxation of a bulk metal in the DFT code (1 atoms): 8 s on 8 vCPUs (AMD EPYC).", "r²SCAN+rVV10 relaxation of a clean slab (80 atoms): 456 s on 16 vCPUs (AMD EPYC).", "search for sites and paths on the learned potential PET-MAD-S v1.6.0 (81 atoms): 198 s on 8 vCPUs (AMD EPYC).", "r²SCAN+rVV10 single points that steer the search in the DFT code, 4 runs (81 atoms): 21 to 26 s each on one H100.", "search for sites and paths on the learned potential PET-MAD-S v1.6.0, corrected to the DFT points so far, 2 runs (81 atoms): 179 to 316 s each on 8 vCPUs (AMD EPYC, Intel Xeon).", "r²SCAN+rVV10 points that settle a minimum, and its search for lower states, in the DFT code, 2 runs (81 atoms): 47 to 53 s each on one H100.", "r²SCAN+rVV10 points that settle a saddle, and its search for lower states, in the DFT code, 2 runs (81 atoms): 83 to 91 s each on one H100.", "r²SCAN+rVV10 single point of a clean slab, with the search for lower states, in the DFT code (80 atoms): 440 s on 16 vCPUs (AMD EPYC).", "r²SCAN+rVV10 states of a free atom in the DFT code (1 atoms): 132 s on 8 vCPUs (Intel Xeon).", "r²SCAN+rVV10 single points for the adatom's vibrations in the DFT code, 2 runs (81 atoms): 25 to 36 s each on one H100.", "PBEsol relaxation of a bulk metal in the DFT code (1 atoms): 8 s on 8 vCPUs (AMD EPYC).", "PBEsol relaxation of a clean slab, 2 runs (80 atoms): 26 to 237 s each on 16 vCPUs (AMD EPYC).", "PBEsol single point of a clean slab, with the search for lower states, in the DFT code (80 atoms): 247 s on 16 vCPUs (AMD EPYC).", "PBEsol states of a free atom in the DFT code (1 atoms): 35 s on 8 vCPUs (Intel Xeon).", "PBEsol points that settle a minimum, and its search for lower states, in the DFT code (81 atoms): 45 s on one H100.", "PBEsol points that settle a saddle, and its search for lower states, in the DFT code, 2 runs (81 atoms): 41 to 124 s each on one H100.", "RPBE relaxation of a bulk metal in the DFT code (1 atoms): 8 s on 8 vCPUs (AMD EPYC).", "RPBE relaxation of a clean slab, 2 runs (80 atoms): 24 to 261 s each on 16 vCPUs (AMD EPYC).", "RPBE single point of a clean slab, with the search for lower states, in the DFT code (80 atoms): 280 s on 16 vCPUs (AMD EPYC).", "RPBE states of a free atom in the DFT code (1 atoms): 20 s on 8 vCPUs (AMD EPYC).", "RPBE points that settle a minimum, and its search for lower states, in the DFT code (81 atoms): 38 s on one H100.", "RPBE points that settle a saddle, and its search for lower states, in the DFT code, 2 runs (81 atoms): 38 to 45 s each on one H100."]}